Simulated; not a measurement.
{"formula": "CsAgPu2S4", "space_group": "Cmcm", "property": "Bader charges", "method": {"name": "r²SCAN+rVV10, with Bader's analysis of the density", "program": "our DFT code", "known_error": "In our tests on over 100 crystals, our DFT code's and VASP's mean charges of an element differed by 0.01 e in the median, and by about 0.3 e at most, in perchlorates, where our DFT code's match a calculation with all the electrons."}, "notes": ["Sites are numbered by element in the order of the structure's list, and are given only where an element's atoms differ by 0.05 e or more.", "A Bader charge is not an oxidation state: in a salt it's usually smaller, and in an alloy it also counts how the atoms share the space.", "Our own script averages the atoms' charges, and gives any maximum of the density on a bond between two like atoms of a non-metal or metalloid to those atoms.", "The values leave out spin–orbit coupling.", "The remaining notes are on the crystal's structure and ground state.", "A partly filled 5f shell has several states in r²SCAN, and a calculation can end in one that is up to 0.1 eV per atom above the lowest, with another gap and another ranking of the magnetic orders.", "r²SCAN puts the filled 5f levels of plutonium too high and the empty ones too low, so the real gap may be much wider than r²SCAN's.", "The ground state's two gaps alone don't show whether spin–orbit coupling has inverted the bands.", "r²SCAN+rVV10 can choose the wrong magnetic order, or give one to a crystal that really has none."], "caution": "The crystal's structure or ground state is in some doubt; see the notes after the results.", "structure": {"cell": {"a": 4.152, "b": 14.231, "c": 14.22}, "sites": [["Cs", "4c", 0, 0.1137, 0.25], ["Ag", "4c", 0, 0.8348, 0.25], ["Pu", "8f", 0, 0.37, 0.0609], ["S", "4a", 0, 0, 0], ["S", "4c", 0, 0.4323, 0.25], ["S", "8f", 0, 0.2554, 0.599]], "relaxed_in": "r²SCAN+rVV10", "starting_structure": "a calculated one from the Alexandria database"}, "values": {"mean_charges_e": {"Cs": 0.79, "Ag": 0.29, "Pu": 1.81, "S": -1.18}, "charges_of_unlike_sites_e": {"S1": -1.31, "S2": -1.07, "S3": -1.16}, "mean_basin_volumes_Å3": {"Cs": 33.8, "Ag": 19.2, "Pu": 21.1, "S": 28.7}}, "ground_state": {"method": "r²SCAN+rVV10", "program": "our DFT code", "energy_above_hull_meV_per_atom": 21, "magnetic_order": "ferromagnetic", "kind_of_order_is_decided_in_this_method": false}, "notes_on_the_results": {"notes": ["The remaining notes are on the crystal's structure and ground state.", "The ground state's moments on plutonium are the spins alone, without the orbital moments that spin–orbit coupling brings. The real moments on plutonium, and their order, may be quite different, or they may vanish.", "The magnetic order is undecided, since the lowest states are too close to rank with confidence.", "The gap depends on the order: in r²SCAN+rVV10 and on the same k-points, another state, with opposed spins and no net moment, has a gap that is 0.41 eV wider."]}, "run_times": {"this_property": ["Our DFT code, r²SCAN+rVV10 single point with Bader charges (16 atoms, 96 k-points, spin-polarised): 98 s on 16 vCPUs (Intel Xeon)."]}}